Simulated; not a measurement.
{"formula": "Sc3O3(PO4)", "space_group": "R3m", "property": "Seebeck coefficient against doping and temperature", "of": {"carriers": "holes"}, "method": {"name": "Boltzmann equation at a constant relaxation time, on r²SCAN's bands with spin–orbit coupling", "program": "The DFT code and BoltzTraP2 26.3.1", "known_error": "In our only tests with gaps over 1 eV in r²SCAN, on three oxides and TiCoSb, whose gaps reach 2.2 eV, it fell short of all 14 measured coefficients, typically by a third."}, "notes": ["BoltzTraP2 interpolated the bands from 131 k-points that symmetry leaves distinct, and misses further points near the edges by about 1 meV.", "Each mass is that of one parabolic band with as many holes and the same conductivity or Seebeck coefficient.", "The values without an axis are for grains of all orientations side by side.", "While one sign of carrier conducts, the coefficient depends on how the relaxation time changes with energy, and not on its length. The second set of values has scattering in proportion to the density of states, which in doped crystals missed measurements by more, nearly always falling short, and sometimes had the wrong sign.", "Doping only moves the Fermi level in the static crystal's bands, which is crude at 10²¹ per cm³. Phonon drag and polarons are left out, and whether the crystal can be so doped or so heated isn't calculated.", "The remaining notes are on the crystal's structure and ground state.", "The gap in r²SCAN is typically 20 to 30% too narrow, by our tests."], "caution": "Some of these results are doubtful; see the notes after them.", "structure": {"cell": {"a": 8.317, "c": 7.214}, "sites": [["Sc", "9b", 0.1317, 0.8683, 0], ["P", "3a", 0, 0, 0.5974], ["O", "3a", 0, 0, 0.8158], ["O", "9b", 0.2079, 0.7921, 0.7694], ["O", "9b", 0.2321, 0.7679, 0.1987]], "relaxed_in": "r²SCAN", "starting_structure": "a calculated one from the Open Quantum Materials Database"}, "values": {"net_doping_per_cm3": [1e+18, 1e+19, 1e+20, 1e+21], "seebeck_coefficient_microvolt_per_K": {"300 K": [744, 545, 347, 156], "600 K": [818, 619, 421, 226], "900 K": [857, 659, 460, 263]}, "seebeck_coefficient_with_scattering_by_density_of_states_microvolt_per_K": {"300 K": [708, 510, 313, 121], "600 K": [774, 575, 377, 179], "900 K": [815, 617, 418, 220]}, "seebeck_coefficient_by_axis_microvolt_per_K": {"a": {"300 K": [741, 543, 345, 156], "600 K": [821, 623, 425, 230], "900 K": [861, 663, 465, 267]}, "c": {"300 K": [746, 548, 350, 155], "600 K": [813, 615, 416, 220], "900 K": [851, 653, 455, 257]}}, "conductivity_over_relaxation_time_1e18_per_ohm_m_s": {"300 K": [0.0083, 0.083, 0.83, 7.7], "600 K": [0.0059, 0.058, 0.58, 5.4], "900 K": [0.0041, 0.041, 0.41, 3.9]}, "conductivity_over_relaxation_time_by_axis_1e18_per_ohm_m_s": {"a": {"300 K": [0.007, 0.07, 0.7, 6.4], "600 K": [0.005, 0.05, 0.49, 4.6], "900 K": [0.0036, 0.036, 0.36, 3.4]}, "c": {"300 K": [0.011, 0.11, 1.1, 10], "600 K": [0.0076, 0.076, 0.76, 7.0], "900 K": [0.0052, 0.052, 0.52, 4.9]}}, "fermi_level_below_the_valence_band_top_eV": {"300 K": [-0.17, -0.11, -0.05, 0.03], "600 K": [-0.39, -0.27, -0.15, -0.03], "900 K": [-0.64, -0.46, -0.28, -0.1]}, "conductivity_mass_in_electron_masses": {"300 K": [3.4, 3.4, 3.4, 3.7], "600 K": [4.8, 4.8, 4.9, 5.2], "900 K": [6.8, 6.8, 6.8, 7.2]}, "seebeck_mass_in_electron_masses": {"300 K": [6.9, 6.9, 6.9, 6.4], "600 K": [6.2, 6.2, 6.1, 6.0], "900 K": [5.6, 5.6, 5.6, 5.4]}, "highest_power_factor_over_relaxation_time_1e10_W_per_m_K2_s": {"300 K": 19, "600 K": 28, "900 K": 27}, "doping_at_that_power_factor_per_cm3": {"300 K": 8e+20, "600 K": 1e+21, "900 K": 1e+21}, "seebeck_coefficient_at_that_power_factor_microvolt_per_K": {"300 K": 174, "600 K": 226, "900 K": 263}, "gap_of_these_bands_eV": 5.29}, "ground_state": {"method": "r²SCAN", "program": "dft", "energy_above_hull_meV_per_atom": 79, "magnetic_order": "none"}, "notes_on_the_results": {"notes": ["The bands have a gap of 5.29 eV, against a gap of 5.29 eV without spin–orbit coupling.", "Within 0.3 eV of their top, the valence bands have maxima at the zone-boundary point k = (0.5, 0, 0.5) (3 valleys), at a point near k = (0, 0, 0.46) (2 valleys, in one spin–orbit branch, 0.07 eV lower), at Γ (one valley, 0.10 eV lower) and at a point near k = (0, 0.01, 0.32) (2 valleys, 0.17 eV lower). Here k is in the reciprocal axes of the conventional cell. Valleys with a barrier of under 15 meV between them count as one. Where the coupling parts the spins, a valley that is named for a point may lie beside it.", "The highest power factor is sought among the dopings of 10¹⁷ to 10²¹ per cm³ that give the coefficient the carriers' own sign, and leave the Fermi level within 0.5 eV of the gap. At 600 and 900 K it is still rising at one of those limits."]}, "run_times": {"this_property": ["r²SCAN+SOC single point with band energies, 2 runs (11 atoms, 80 k-points): 14 s (bands at 44 k-points) and 50 s (bands at 127 k-points) on 16 vCPUs (Intel Xeon).", "BoltzTraP2, band interpolation and Boltzmann transport (11 atoms, 26 bands, 131 irreducible k-points): 8 s on 4 vCPUs (AMD EPYC).", "BoltzTraP2, band interpolation and search for valleys (11 atoms, 26 bands, 131 irreducible k-points): 2 s on 4 vCPUs (AMD EPYC).", "Together these used 18 vCPU-minutes."]}}